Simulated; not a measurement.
{"title": "On HfF₄(-111), one Hf atom takes 1 CH₃ in exchange for the surface's halide", "sort": "ligand exchange", "process": "A model of a step in thermal atomic layer etching. Materials and reagents are varied systematically, so this pair needn't be a known or workable etch.", "surface": "HfF₄(-111). The reacting atom is one of the top Hf atoms, chosen for its low coordination. It starts with 6 F as neighbours, of which 2 F are terminal.", "notation": "Each energy is that of its equation's right side less the left, so it's negative where energy is released. What isn't in square brackets is a gas.", "series": [{"series": "On fluorides and fluorinated surfaces, a metal atom takes 1 CH₃ in exchange for the surface's halide", "what_changes": "the surface", "here": "HfF₄(-111)"}, {"series": "On surfaces of HfF₄, a metal atom takes 1 CH₃ in exchange for the surface's halide", "what_changes": "the face or the site", "here": "HfF₄(-111)"}, {"series": "On HfF₄(-111), one Hf atom takes 1 of an anionic ligand in exchange for the surface's halide", "what_changes": "the ligand", "here": "CH₃"}, {"series": "On HfF₄(-111), one Hf atom takes one CH₃ after another", "what_changes": "their number", "here": 1}], "method": {"slab": "The slab was cut from the crystal, at r²SCAN+rVV10's lattice, as a stoichiometric and nonpolar one whose ending the learned potential PET-MAD chose. Both its sides were relaxed in r²SCAN+rVV10 before its lowest atoms were held. For this record DFT relaxed all but the 69 held atoms of the slab's 195 (Hf₃₉F₁₅₆), in a periodic cell of 12.51 by 15.25 Å at 111° (1.78 nm²) that is 35 Å high.", "dft": "Plane-wave PAW DFT in our DFT code, with a cutoff of 570 eV (around which the plane waves fade out), the Γ point alone, Gaussian smearing of 0.02 eV and a dipole correction. Each gas is one molecule in a box, at the same cutoff. Structures were converged on r²SCAN+rVV10's own forces, to 0.03 eV/Å unless a doubt says otherwise, by our optimiser, in which a learned potential only chooses the next point. Each energy is then a single point with a search for lower electronic states, magnetic ones included. The values in HSE06-D3(BJ), rev-vdW-DF2, RPBE and ωB97M-V are such single points on r²SCAN+rVV10's structures, and not those methods' own minima or saddles. RPBE has no dispersion term, so can put a state that dispersion binds, as it does a large adsorbed molecule, far too high.", "search": "Each changed surface was searched with the potential PET-MAD-S 1.6, learned from r²SCAN without spin, with D3(BJ) added, in 144 to 480 relaxations from random starts, short hot dynamics, ligands placed anew and hops of anions. Only forms in which every ligand is whole and bonded to the reacting atom, and no other metal atom has moved by over 1.6 Å, were counted. Those counts include a deeper search, from new starts and with more moves of anions, for the surface without its Hf atom and 4 F. The vacancy was also searched without the limit on moves, which gained 0.1 eV at most. Molecules' shapes and spins were searched with the learned potential OrbMol-v2. DFT relaxed the lowest one or few of each, and its own lowest is given. A lower form may exist.", "crystal": "The bulk crystal is HfF₄ in the space group C2/c, relaxed in r²SCAN+rVV10, with a 3×3×4 mesh of k-points."}, "known_errors": ["This sort missed our check against the temperatures at which chlorosilanes and TiCl₄ begin to etch fluoride powders, which tests only an order. Over 17 cases, the energy of an atom's whole removal from one flat face in r²SCAN+rVV10 put 28 of 38 like pairs (74%) in the measured order, where the mark was 75% and chance gives 50%. Those cases rest on seven slabs, and no other ligand or sort of surface was tested.", "A search with twice the effort and another seed led DFT to a form of one of the changed surfaces over 0.1 eV lower in 11 of 46 repeated cases (by up to 1.33 eV). Those repeats were made without any deeper search. On halides, slabs with 1.5 to 2.1 times the atoms changed 12 cases' energies by 0.076 eV on average (2.1% of their mean size), and by at most 0.22. VASP, on the same structures and where it found the same total moments, changed 26 cases' energies by 0.035 eV on average (1.3% of their mean size), and by at most 0.18. A finer k-mesh changed 24 cases' energies by 0.007 eV on average (0.2% of their mean size), and by at most 0.08.", "With two or more ligands on the atom, one search alone can miss a far lower form. ", "Molecules and crystals passed our check of the changes between like cases, against measured or tabulated enthalpies, which include the vibrations that these energies lack. r²SCAN+rVV10's mean errors, with their shares of the enthalpies' mean size, were 0.17 eV (5%) for 19 sublimations of halides, 0.10 eV (9%) for 13 gaseous dimers and adducts, 0.31 eV (33%) for 9 gas reactions that each exchange two to four F for Cl (half of it from InF₃ alone) and 0.33 eV (35%) for 4 reactions that form gaseous acetylacetonates. In the first two groups its values mostly lie above the enthalpies. On r²SCAN+rVV10's structures the four shares were 4, 8, 50 and 52% in HSE06-D3(BJ); 11, 10, 39 and 46% in rev-vdW-DF2; 43, 42, 41 and 53% in RPBE; 4, 5, 35 and 24% in ωB97M-V.", "Energies are electronic ones, extrapolated to no smearing, with no zero-point, thermal or entropy terms and no spin–orbit coupling. They hold for this slab and coverage, and the slab's size wasn't varied for this case.", "These are differences between minima. No barrier was calculated, nor any decomposition of the ligands, and each gas is the one written molecule, though some would condense or form larger ones."], "values": [{"quantity": "energy to take up the last ligand from its acid", "definition": "[the starting surface] + CH₄ → [the surface with 1 CH₃ on its Hf atom and 1 F fewer] + HF", "eV": {"r²SCAN+rVV10": 2.43, "HSE06-D3(BJ)": 2.27, "rev-vdW-DF2": 2.36, "RPBE": 2.39, "ωB97M-V": 2.32}, "agreement": "The 4 methods with dispersion agree on the sign, and span 0.16 eV, or 7% of r²SCAN+rVV10's value. RPBE, without dispersion, has the same sign as r²SCAN+rVV10."}, {"quantity": "energy for the atom to leave with its ligands", "definition": "[the surface with 1 CH₃ on its Hf atom and 1 F fewer] → [the surface without its Hf atom and 4 F] + HfF₃(CH₃)", "eV": {"r²SCAN+rVV10": 2.81, "HSE06-D3(BJ)": 2.67, "rev-vdW-DF2": 2.2, "RPBE": 0.97, "ωB97M-V": 2.83}, "agreement": "The 4 methods with dispersion agree on the sign, and span 0.63 eV, or 22% of r²SCAN+rVV10's value. RPBE, without dispersion, has the same sign as r²SCAN+rVV10."}, {"quantity": "energy for the atom to leave as its plain halide", "definition": "[the starting surface] → [the surface without its Hf atom and 4 F] + HfF₄", "eV": {"r²SCAN+rVV10": 2.96, "HSE06-D3(BJ)": 2.79, "rev-vdW-DF2": 2.35, "RPBE": 1.16, "ωB97M-V": 2.95}, "agreement": "The 4 methods with dispersion agree on the sign, and span 0.61 eV, or 21% of r²SCAN+rVV10's value. RPBE, without dispersion, has the same sign as r²SCAN+rVV10."}, {"quantity": "energy of the whole removal from this site", "definition": "[the starting surface] + CH₄ → [the surface without its Hf atom and 4 F] + HfF₃(CH₃) + HF", "eV": {"r²SCAN+rVV10": 5.24, "HSE06-D3(BJ)": 4.94, "rev-vdW-DF2": 4.55, "RPBE": 3.36, "ωB97M-V": 5.15}, "agreement": "The 4 methods with dispersion agree on the sign, and span 0.69 eV, or 13% of r²SCAN+rVV10's value. RPBE, without dispersion, has the same sign as r²SCAN+rVV10."}, {"quantity": "energy of the whole removal from the bulk crystal", "definition": "[one Hf atom's share of the bulk crystal] + CH₄ → HfF₃(CH₃) + HF", "eV": {"r²SCAN+rVV10": 5.0, "HSE06-D3(BJ)": 4.53, "rev-vdW-DF2": 4.18, "RPBE": 2.68, "ωB97M-V": 4.98}, "agreement": "The 4 methods with dispersion agree on the sign, and span 0.82 eV, or 16% of r²SCAN+rVV10's value. RPBE, without dispersion, has the same sign as r²SCAN+rVV10."}, {"quantity": "energy to take up the last ligand from another reagent", "definition": "[the starting surface] + Al(CH₃)₃ → [the surface with 1 CH₃ on its Hf atom and 1 F fewer] + AlF(CH₃)₂", "eV": {"r²SCAN+rVV10": 0.26, "HSE06-D3(BJ)": 0.23, "rev-vdW-DF2": 0.25, "RPBE": 0.33, "ωB97M-V": 0.21}, "agreement": "The 4 methods with dispersion agree on the sign, and span 0.05 eV, or 19% of r²SCAN+rVV10's value. RPBE, without dispersion, has the same sign as r²SCAN+rVV10."}, {"quantity": "energy of the whole removal from this site by that reagent", "definition": "[the starting surface] + Al(CH₃)₃ → [the surface without its Hf atom and 4 F] + HfF₃(CH₃) + AlF(CH₃)₂", "eV": {"r²SCAN+rVV10": 3.07, "HSE06-D3(BJ)": 2.9, "rev-vdW-DF2": 2.45, "RPBE": 1.3, "ωB97M-V": 3.04}, "agreement": "The 4 methods with dispersion agree on the sign, and span 0.62 eV, or 20% of r²SCAN+rVV10's value. RPBE, without dispersion, has the same sign as r²SCAN+rVV10."}], "notes": ["In the search for the surface with 1 CH₃ on its Hf atom and 1 F fewer, the learned potential met a form 1.07 eV below its own lowest, in which a ligand broke up or bonded to another atom than a metal's, and which DFT didn't calculate. That potential is unreliable where electrons pass to such a metal: it put a hydride on ZrF₄ 2.2 eV lower with its H moved to an F, which in r²SCAN+rVV10 is 2.7 eV higher."], "states": {"about": "All of these are r²SCAN+rVV10's, unless a key names another method. An atom's number is its place in the cell, and a bonded neighbour is any atom within about 1.3 times the sum of the covalent radii. A slab's gap and edges are those of the whole thin slab at its k-points, surface states and underside included, so they aren't the material's own. Where a molecule has no bound empty level, its LUMO is a state of its box. The dipole is the whole cell's, and is positive where its positive end is on top. Numbers differ from state to state. Positions are those of the reacting atom, its ligands and their bonded neighbours, or of the atoms around a vacancy, with the vacuum along +z.", "each": [{"state": "the starting surface", "formula": "Hf₃₉F₁₅₆", "bonded_neighbours_Å": {"Hf13": "F174 1.88, F175 1.88, F153 2.07, F76 2.08, F77 2.09, F82 2.13"}, "bonds_that_tie_it_to_the_surface_Å": {"Hf13": [2.07, 2.08, 2.09, 2.13]}, "bader_charges_e": {"Hf13": 2.89}, "gap_eV": {"r²SCAN+rVV10": 6.02, "HSE06-D3(BJ)": 7.61}, "band_edges_from_the_vacuum_eV": {"r²SCAN+rVV10": {"highest_filled": -10.51, "lowest_empty": -4.49}, "HSE06-D3(BJ)": {"highest_filled": -11.7, "lowest_empty": -4.09}}, "dipole_e_Å": -0.11, "positions_Å": "Hf13 6.33 10.29 19.48; F76 5.63 12.05 18.63; F77 7.32 10.35 17.64; F82 4.81 9.64 18.13; F153 6.89 8.31 19.21; F174 7.81 11.00 20.38; F175 5.08 10.06 20.86"}, {"state": "the surface with 1 CH₃ on its Hf atom and 1 F fewer", "formula": "Hf₃₉CH₃F₁₅₅", "other_starts_relaxed_by_dft_lie_higher_by_eV": [0.62], "bonded_neighbours_Å": {"Hf13": "F173 1.87, F152 2.06, F76 2.08, F77 2.14, F174 2.14, C195 2.18"}, "bonds_that_tie_it_to_the_surface_Å": {"Hf13": [2.06, 2.08, 2.14, 2.14]}, "ligands'_bonds_to_metal_atoms_Å": ["CH₃: C195–Hf13 2.18"], "rise_from_its_starting_place_Å": 0.03, "bader_charges_e": {"Hf13": 2.76, "C195": -0.57, "sum over the ligands": -0.52}, "gap_eV": {"r²SCAN+rVV10": 3.34, "HSE06-D3(BJ)": 4.43}, "band_edges_from_the_vacuum_eV": {"r²SCAN+rVV10": {"highest_filled": -7.65, "lowest_empty": -4.31}, "HSE06-D3(BJ)": {"highest_filled": -8.33, "lowest_empty": -3.9}}, "dipole_e_Å": 0.08, "positions_Å": "Hf13 6.30 10.28 19.50; F76 5.66 12.05 18.63; F77 7.29 10.29 17.61; F152 6.87 8.32 19.24; F173 7.69 10.99 20.54; F174 4.82 9.68 18.08; C195 4.74 10.01 21.00; H196 3.97 9.28 20.74; H197 5.17 9.72 21.96; H198 4.23 10.97 21.16"}, {"state": "CH₄", "formula": "CH₄", "bonded_neighbours_Å": {"H1": "C2 1.09"}, "bader_charges_e": {"H1": -0.01, "C2": 0.02}}, {"state": "HF", "formula": "HF", "bonded_neighbours_Å": {"H1": "F2 0.92"}, "bader_charges_e": {"H1": 0.72, "F2": -0.72}}, {"state": "the surface without its Hf atom and 4 F", "formula": "Hf₃₈F₁₅₂", "other_starts_relaxed_by_dft_lie_higher_by_eV": [0.0, 0.03, 0.03, 0.12], "bonded_neighbours_Å": {"F170": "Hf32 2.03, Hf9 2.42", "F75": "Hf35 2.17, Hf11 2.18", "Hf9": "8 F at 1.87 to 2.57", "Hf35": "F174 1.87, F149 2.04, F161 2.04, F155 2.13, F139 2.15, F75 2.17, F152 2.21", "Hf32": "F170 2.03, F152 2.04, F79 2.04, F80 2.07, F73 2.10, F154 2.11, F142 2.14", "F149": "Hf35 2.04, Hf20 2.21", "Hf20": "8 F at 1.90 to 2.27"}, "gap_eV": {"r²SCAN+rVV10": 6.05, "HSE06-D3(BJ)": 7.62}, "dipole_e_Å": 0.03, "positions_Å": "Hf9 4.80 12.93 17.19; Hf20 10.87 8.55 17.15; Hf32 4.08 8.89 16.50; Hf35 7.25 6.85 17.81; F75 7.18 8.93 17.17; F149 9.14 7.55 18.10; F170 4.79 10.53 17.47"}, {"state": "HfF₃(CH₃)", "formula": "HfCH₃F₃", "bonded_neighbours_Å": {"Hf1": "F2 1.89, F3 1.89, F4 1.89, C5 2.18"}, "bader_charges_e": {"Hf1": 2.62, "F2": -0.7, "F3": -0.7, "F4": -0.7, "C5": -0.54}, "homo_lumo_gap_eV": {"r²SCAN+rVV10": 6.2, "HSE06-D3(BJ)": 7.24}, "positions_Å": "Hf1 7.92 9.07 7.58; F2 6.44 9.15 6.41; F3 8.01 10.57 8.73; F4 9.55 8.76 6.68; C5 7.58 7.34 8.86; H6 6.64 7.43 9.41; H7 7.55 6.42 8.28; H8 8.38 7.23 9.60"}, {"state": "HfF₄", "formula": "HfF₄", "bonded_neighbours_Å": {"Hf1": "F5 1.89, F2 1.89, F4 1.89, F3 1.89"}, "bader_charges_e": {"Hf1": 2.78, "F5": -0.69}}, {"state": "Al(CH₃)₃", "formula": "AlC₃H₉", "bonded_neighbours_Å": {"Al1": "C2 1.95, C10 1.95, C6 1.95"}, "bader_charges_e": {"Al1": 2.35, "C10": -0.75}}, {"state": "AlF(CH₃)₂", "formula": "AlC₂H₆F", "bonded_neighbours_Å": {"Al1": "F2 1.66, C3 1.94, C7 1.94"}, "bader_charges_e": {"Al1": 2.41, "F2": -0.89, "C7": -0.77}}]}, "run_times": ["r²SCAN+rVV10 relaxation in our DFT code, with the learned potential PET-MAD choosing the steps, 13 runs (190 to 198 atoms): 114 to 1,067 s each on 16 vCPUs (AMD EPYC, Intel Xeon).", "r²SCAN+rVV10 single point in our DFT code, with a search for lower electronic states, 13 runs (190 to 198 atoms): 252 to 568 s each on 16 vCPUs (AMD EPYC, Intel Xeon).", "search for low forms with the learned potential PET-MAD and D3(BJ), 6 runs (190 to 198 atoms): 4,139 to 8,924 s each on 16 vCPUs (AMD EPYC).", "rev-vdW-DF2 single point in our DFT code, with a search for lower electronic states, 4 runs (190 to 198 atoms): 109 to 279 s each on 16 vCPUs (AMD EPYC, Intel Xeon).", "RPBE single point in our DFT code, with a search for lower electronic states, 4 runs (190 to 198 atoms): 140 to 234 s each on 16 vCPUs (Intel Xeon).", "HSE06-D3(BJ) single point in our DFT code, with a search for lower electronic states (195 atoms): 31 s on one H200.", "ωB97M-V single point in our DFT code, with a search for lower electronic states (195 atoms): 111 s on one H200.", "HSE06-D3(BJ) single point in our DFT code, with a search for lower electronic states, 3 runs (190 to 198 atoms): 33 to 37 s each on one H100.", "ωB97M-V single point in our DFT code, with a search for lower electronic states, 3 runs (190 to 198 atoms): 108 to 130 s each on one H100.", "search for a molecule's low forms with the learned potential OrbMol-v2, 6 runs (2 to 13 atoms): 12 to 25 s each on 8 vCPUs (AMD EPYC, Intel Xeon).", "r²SCAN+rVV10 relaxation of a molecule in our DFT code, with the learned potential OrbMol-v2 choosing the steps, 6 runs (2 to 13 atoms): 12 to 35 s each on 16 vCPUs (AMD EPYC).", "r²SCAN+rVV10 single point of a molecule in our DFT code, with a search for lower electronic states, 6 runs (2 to 13 atoms): 32 to 143 s each on 8 vCPUs (AMD EPYC).", "rev-vdW-DF2 single point of a molecule in our DFT code, with a search for lower electronic states, 6 runs (2 to 13 atoms): 18 to 39 s each on 8 vCPUs (AMD EPYC).", "RPBE single point of a molecule in our DFT code, with a search for lower electronic states, 6 runs (2 to 13 atoms): 9 to 23 s each on 8 vCPUs (AMD EPYC).", "HSE06-D3(BJ) single point of a molecule in our DFT code, with a search for lower electronic states, 4 runs (2 to 13 atoms): 19 to 41 s each on 8 vCPUs (AMD EPYC).", "ωB97M-V single point of a molecule in our DFT code, with a search for lower electronic states, 2 runs (2 to 5 atoms): 66 to 72 s each on 8 vCPUs (AMD EPYC).", "HSE06-D3(BJ) single point of a molecule in our DFT code, with a search for lower electronic states, 2 runs (5 to 8 atoms): 11 to 14 s each on one H200.", "ωB97M-V single point of a molecule in our DFT code, with a search for lower electronic states, 3 runs (8 to 13 atoms): 19 to 20 s each on one H200.", "ωB97M-V single point of a molecule in our DFT code, with a search for lower electronic states (5 atoms): 17 s on one H100.", "a run of our DFT code that needed more memory, 2 runs (10 to 13 atoms): 31 to 49 s each on 8 vCPUs (AMD EPYC).", "r²SCAN+rVV10 single point of the bulk crystal in our DFT code, with a search for lower electronic states (30 atoms): 32 s on 16 vCPUs (AMD EPYC).", "rev-vdW-DF2 single point of the bulk crystal in our DFT code, with a search for lower electronic states (30 atoms): 13 s on 16 vCPUs (AMD EPYC).", "RPBE single point of the bulk crystal in our DFT code, with a search for lower electronic states (30 atoms): 12 s on 16 vCPUs (AMD EPYC).", "HSE06-D3(BJ) single point of the bulk crystal in our DFT code, with a search for lower electronic states (30 atoms): 26 s on one H200.", "ωB97M-V single point of the bulk crystal in our DFT code, with a search for lower electronic states (30 atoms): 43 s on one H200."]}